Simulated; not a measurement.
{"film": "amorphous In–Ga–Zn oxide (In:Ga:Zn = 2:1:1)", "defect": "none", "method": "Plane-wave PAW DFT in VASP 6.6.1, with the potentials In_d, Ga_d_GW, Zn, O and H, at 450 eV, in a periodic amorphous cell of about 72 metal atoms, made self-consistent at the one k-point (¼, ¼, ¼). Each run begins with a rough one in PBEsol, which in a charged cell gives a BRMIX warning, as it starts from neutral atoms. Every run is a single point at a structure that r²SCAN relaxed in our DFT code, in a cell that a learned potential had quenched. The O K edge is the absorption of X-rays by one O's 1s electron, in the dipole approximation, as the mean of three polarisations. The cell is made self-consistent, without spin, with a whole 1s electron or half of one taken from that O and from the cell, in the meta-GGA r²SCAN or LAK. With that density held, the empty levels are found at four special k-points. A line's energy is its level, plus the cost in total energy of the whole hole in the same functional, plus one constant for each method, which puts crystalline ZnO's highest peak at 537.6 eV, the median of seven published spectra, which span 1.1 eV. Lines are Gaussians, 1 eV wide at half height, and there are no vibrations or excitations of a second electron. Everything is for 528 to 548 eV. The edge is where the cross-section first reaches 0.25 Mb, the mean energy is weighted by it, and a peak is a maximum that stands out by 3% of the highest. An initial-state shift is the depth of r²SCAN's 1s level with no hole, less the mean in the perfect cell. The O were drawn at random. In, Ga and Zn count as bonded to O within 2.65, 2.35 and 2.5 Å, and to H within 2.45, 2.2 and 2.25, and H to O within 1.3.", "film's_making": "The film is modelled by 8 cubic, periodic and stoichiometric cells of 171 atoms, with no surface and no hydrogen of their own. A learned potential cooled each from a melt, at 10 K/ps from 1,900 to 700 K, at no pressure. r²SCAN relaxed the cells to zero pressure, though a cube keeps a shear stress of about 1 GPa, and aged them: it put a vacancy (neutral, and +2) or a proton at each O, or a hydride beside each metal atom, relaxed, undid that and relaxed again, and kept any form that was over 0.04 eV lower with no O–O or metal–metal bond. A wider search can still find lower ones. A sputtered or ALD film isn't made so, and its structure may differ.", "known_errors": "At three sites in r²SCAN with a whole hole, a 3×3×3 mesh in place of the four k-points changed the cross-section by 1% on average, and moved the edge and peaks by at most 0.1 eV, though a faint peak can come or go. No larger cell was tried, and no second code has repeated a spectrum.", "lab_check": "Six measured peaks of crystalline β-Ga₂O₃, In₂O₃ and Mg(OH)₂ were compared with our nearest ones. On the scale that we had fixed beforehand, from the highest peaks of ZnO and MgO, r²SCAN's with a whole hole were 1.0 eV off on average, or 30% of the peaks' spacing, which misses our bar of 15%. That matched different peaks of MgO, so after seeing the spectra we set the scale here on ZnO alone. On it the miss is 0.5 eV (15%) with a whole hole in either functional, which is no fresh test. Half a hole does as well on the oxides, but gives no separate first peak in the hydroxide. The heights weren't checked, and we found no measured spectrum of a film like these or of a defect.", "series": "O K edges: perfect cells of amorphous In–Ga–Zn oxide (In:Ga:Zn = 2:1:1)", "cell": {"name": "cell 2", "atoms": "In36 Ga18 Zn18 O99", "side_Å": 13.01, "film's_density_g/cm³": 6.1}, "atoms": [{"O": "atom 100", "neighbours_(and_how_many_O_each_metal_has)": "Zn at 1.92 Å (4 O), In at 2.12 Å (5 O), In at 2.14 Å (6 O), In at 2.56 Å (6 O)", "initial-state_shift_in_r²SCAN_eV": -0.06, "cross-section_in_Mb_at_every_0.5_eV_from_528_eV": {"r²SCAN, whole hole": "0.00 0.00 0.00 0.00 0.02 0.06 0.13 0.27 0.46 0.63 0.81 0.85 0.76 0.74 0.73 0.76 0.78 0.68 0.62 0.67 0.70 0.68 0.67 0.64 0.53 0.48 0.49 0.46 0.42 0.40 0.39 0.38 0.35 0.34 0.31 0.28 0.26 0.25 0.29 0.35 0.41"}, "peaks_in_eV_(and_Mb)": {"r²SCAN, whole hole": "533.3 (0.86), 535.8 (0.79), 537.9 (0.70)", "r²SCAN, half a hole": "533.2 (0.86), 535.6 (0.89), 538.7 (0.90)", "LAK, whole hole": "533.3 (0.83), 535.7 (0.77), 537.9 (0.65)"}, "edge_eV": {"r²SCAN, whole hole": 531.43, "r²SCAN, half a hole": 531.26, "LAK, whole hole": 531.36}, "mean_energy_eV": {"r²SCAN, whole hole": 538.29, "r²SCAN, half a hole": 538.44, "LAK, whole hole": 538.24}}, {"O": "atom 89", "neighbours_(and_how_many_O_each_metal_has)": "Ga at 1.80 Å (4 O), Ga at 1.81 Å (4 O), In at 2.60 Å (6 O)", "initial-state_shift_in_r²SCAN_eV": -0.1, "cross-section_in_Mb_at_every_0.5_eV_from_528_eV": {"r²SCAN, whole hole": "0.00 0.00 0.00 0.00 0.00 0.01 0.03 0.10 0.24 0.48 0.72 0.84 0.90 0.92 0.96 0.98 0.90 0.74 0.64 0.66 0.68 0.66 0.59 0.48 0.44 0.40 0.37 0.38 0.38 0.36 0.34 0.37 0.43 0.48 0.51 0.51 0.50 0.48 0.42 0.37 0.35"}, "peaks_in_eV_(and_Mb)": {"r²SCAN, whole hole": "535.4 (0.98), 538.0 (0.68), 545.2 (0.51)", "r²SCAN, half a hole": "535.2 (1.18), 538.3 (0.90), 545.8 (0.60)", "LAK, whole hole": "535.3 (0.97), 538.0 (0.65), 545.3 (0.50)"}, "edge_eV": {"r²SCAN, whole hole": 532.03, "r²SCAN, half a hole": 532.13, "LAK, whole hole": 531.95}, "mean_energy_eV": {"r²SCAN, whole hole": 538.8, "r²SCAN, half a hole": 539.09, "LAK, whole hole": 538.75}}, {"O": "atom 135", "neighbours_(and_how_many_O_each_metal_has)": "Ga at 1.86 Å (4 O), Ga at 1.87 Å (4 O), In at 2.12 Å (6 O)", "initial-state_shift_in_r²SCAN_eV": 0.19, "cross-section_in_Mb_at_every_0.5_eV_from_528_eV": {"r²SCAN, whole hole": "0.00 0.00 0.00 0.00 0.00 0.00 0.01 0.04 0.11 0.25 0.43 0.63 0.78 0.89 0.98 0.94 0.89 0.93 1.05 1.12 0.99 0.82 0.67 0.60 0.55 0.51 0.49 0.48 0.44 0.38 0.35 0.35 0.37 0.39 0.36 0.33 0.30 0.27 0.25 0.25 0.26"}, "peaks_in_eV_(and_Mb)": {"r²SCAN, whole hole": "535.1 (0.99), 537.4 (1.13), 544.4 (0.39)", "r²SCAN, half a hole": "537.8 (1.31), 544.1 (0.50)", "LAK, whole hole": "535.1 (0.98), 537.3 (1.07), 544.4 (0.37)"}, "edge_eV": {"r²SCAN, whole hole": 532.5, "r²SCAN, half a hole": 532.45, "LAK, whole hole": 532.46}, "mean_energy_eV": {"r²SCAN, whole hole": 538.62, "r²SCAN, half a hole": 539.06, "LAK, whole hole": 538.59}}, {"O": "atom 111", "neighbours_(and_how_many_O_each_metal_has)": "Zn at 1.96 Å (4 O), In at 2.09 Å (6 O), In at 2.10 Å (6 O)", "initial-state_shift_in_r²SCAN_eV": -0.47, "cross-section_in_Mb_at_every_0.5_eV_from_528_eV": {"r²SCAN, whole hole": "0.00 0.00 0.00 0.00 0.02 0.05 0.14 0.28 0.47 0.70 0.88 1.01 0.88 0.63 0.51 0.48 0.56 0.70 0.88 0.98 0.91 0.77 0.63 0.58 0.56 0.52 0.46 0.41 0.37 0.33 0.34 0.36 0.34 0.32 0.32 0.29 0.27 0.27 0.32 0.35 0.33"}, "peaks_in_eV_(and_Mb)": {"r²SCAN, whole hole": "533.5 (1.01), 537.5 (0.98)", "r²SCAN, half a hole": "533.5 (1.02), 537.6 (1.17), 547.1 (0.39)", "LAK, whole hole": "533.5 (0.99), 537.4 (0.95), 547.4 (0.35)"}, "edge_eV": {"r²SCAN, whole hole": 531.42, "r²SCAN, half a hole": 531.26, "LAK, whole hole": 531.36}, "mean_energy_eV": {"r²SCAN, whole hole": 538.21, "r²SCAN, half a hole": 538.38, "LAK, whole hole": 538.21}}, {"O": "atom 147", "neighbours_(and_how_many_O_each_metal_has)": "Ga at 1.85 Å (5 O), In at 2.08 Å (6 O), In at 2.13 Å (6 O)", "initial-state_shift_in_r²SCAN_eV": -0.78, "cross-section_in_Mb_at_every_0.5_eV_from_528_eV": {"r²SCAN, whole hole": "0.00 0.00 0.00 0.00 0.01 0.03 0.06 0.12 0.23 0.43 0.77 1.09 0.96 0.62 0.48 0.46 0.53 0.62 0.63 0.61 0.64 0.73 0.79 0.74 0.74 0.80 0.79 0.69 0.57 0.48 0.45 0.39 0.34 0.36 0.38 0.37 0.36 0.37 0.39 0.42 0.42"}, "peaks_in_eV_(and_Mb)": {"r²SCAN, whole hole": "533.6 (1.10), 538.9 (0.79), 540.7 (0.81)", "r²SCAN, half a hole": "533.6 (1.10), 536.5 (0.66), 538.7 (0.85), 540.8 (0.96)", "LAK, whole hole": "533.6 (1.06), 538.9 (0.76), 540.8 (0.76)"}, "edge_eV": {"r²SCAN, whole hole": 532.07, "r²SCAN, half a hole": 532.04, "LAK, whole hole": 532.08}, "mean_energy_eV": {"r²SCAN, whole hole": 539.04, "r²SCAN, half a hole": 539.27, "LAK, whole hole": 539.08}}, {"O": "atom 161", "neighbours_(and_how_many_O_each_metal_has)": "In at 2.02 Å (5 O), In at 2.14 Å (6 O), In at 2.14 Å (6 O)", "initial-state_shift_in_r²SCAN_eV": -0.37, "cross-section_in_Mb_at_every_0.5_eV_from_528_eV": {"r²SCAN, whole hole": "0.00 0.00 0.00 0.01 0.07 0.16 0.27 0.41 0.55 0.70 0.85 0.81 0.66 0.64 0.70 0.70 0.67 0.67 0.73 0.75 0.72 0.66 0.61 0.57 0.48 0.41 0.37 0.32 0.28 0.29 0.35 0.39 0.38 0.34 0.36 0.36 0.34 0.34 0.33 0.35 0.35"}, "peaks_in_eV_(and_Mb)": {"r²SCAN, whole hole": "533.1 (0.86), 535.2 (0.70), 537.4 (0.75), 543.6 (0.40), 545.2 (0.37)", "r²SCAN, half a hole": "533.1 (0.87), 534.8 (0.80), 538.2 (0.92), 543.1 (0.47), 544.8 (0.42)", "LAK, whole hole": "533.2 (0.85), 535.1 (0.74), 537.6 (0.70), 543.6 (0.39)"}, "edge_eV": {"r²SCAN, whole hole": 530.93, "r²SCAN, half a hole": 530.81, "LAK, whole hole": 530.92}, "mean_energy_eV": {"r²SCAN, whole hole": 538.13, "r²SCAN, half a hole": 538.24, "LAK, whole hole": 538.1}}, {"O": "atom 145", "neighbours_(and_how_many_O_each_metal_has)": "Ga at 1.87 Å (5 O), Ga at 1.89 Å (4 O), In at 2.12 Å (5 O)", "initial-state_shift_in_r²SCAN_eV": 0.14, "cross-section_in_Mb_at_every_0.5_eV_from_528_eV": {"r²SCAN, whole hole": "0.00 0.00 0.00 0.00 0.00 0.00 0.01 0.04 0.11 0.22 0.38 0.65 0.95 1.23 1.37 1.10 0.84 0.77 0.74 0.73 0.72 0.68 0.68 0.66 0.67 0.63 0.52 0.46 0.44 0.40 0.34 0.31 0.32 0.28 0.25 0.26 0.26 0.29 0.32 0.32 0.31"}, "peaks_in_eV_(and_Mb)": {"r²SCAN, whole hole": "534.9 (1.38)", "r²SCAN, half a hole": "535.3 (1.24)", "LAK, whole hole": "534.9 (1.34)"}, "edge_eV": {"r²SCAN, whole hole": 532.62, "r²SCAN, half a hole": 532.59, "LAK, whole hole": 532.64}, "mean_energy_eV": {"r²SCAN, whole hole": 538.48, "r²SCAN, half a hole": 538.83, "LAK, whole hole": 538.47}}, {"O": "atom 136", "neighbours_(and_how_many_O_each_metal_has)": "Ga at 1.88 Å (5 O), Zn at 1.95 Å (5 O), In at 2.06 Å (5 O)", "initial-state_shift_in_r²SCAN_eV": -0.54, "cross-section_in_Mb_at_every_0.5_eV_from_528_eV": {"r²SCAN, whole hole": "0.00 0.00 0.00 0.01 0.04 0.11 0.22 0.30 0.35 0.51 0.73 0.93 1.04 0.97 0.73 0.54 0.50 0.53 0.56 0.58 0.57 0.53 0.51 0.53 0.57 0.59 0.66 0.72 0.67 0.61 0.56 0.48 0.45 0.45 0.43 0.41 0.37 0.32 0.31 0.32 0.36"}, "peaks_in_eV_(and_Mb)": {"r²SCAN, whole hole": "534.1 (1.05), 537.7 (0.59), 541.5 (0.72)", "r²SCAN, half a hole": "534.3 (1.16), 541.3 (0.83)", "LAK, whole hole": "533.9 (0.96), 537.5 (0.58), 541.6 (0.67)"}, "edge_eV": {"r²SCAN, whole hole": 531.14, "r²SCAN, half a hole": 530.98, "LAK, whole hole": 531.15}, "mean_energy_eV": {"r²SCAN, whole hole": 538.71, "r²SCAN, half a hole": 538.94, "LAK, whole hole": 538.67}}], "mean_spectrum_of_those_atoms": {"cross-section_in_Mb_at_every_0.5_eV_from_528_eV": {"r²SCAN, whole hole": "0.00 0.00 0.00 0.00 0.02 0.05 0.11 0.20 0.32 0.49 0.70 0.85 0.87 0.83 0.81 0.75 0.71 0.70 0.73 0.76 0.74 0.69 0.64 0.60 0.57 0.54 0.52 0.49 0.45 0.41 0.39 0.38 0.37 0.37 0.37 0.35 0.33 0.32 0.33 0.34 0.35", "r²SCAN, half a hole": "0.00 0.00 0.00 0.01 0.04 0.08 0.15 0.22 0.33 0.48 0.66 0.80 0.83 0.85 0.86 0.83 0.81 0.82 0.86 0.89 0.91 0.89 0.81 0.74 0.71 0.68 0.66 0.63 0.57 0.53 0.51 0.47 0.45 0.44 0.43 0.40 0.38 0.38 0.38 0.38 0.39", "LAK, whole hole": "0.00 0.00 0.00 0.00 0.02 0.06 0.12 0.20 0.32 0.50 0.69 0.84 0.86 0.82 0.80 0.74 0.69 0.67 0.70 0.73 0.70 0.65 0.61 0.57 0.54 0.52 0.50 0.48 0.44 0.41 0.39 0.38 0.37 0.36 0.36 0.34 0.33 0.32 0.33 0.34 0.34"}, "peaks_in_eV_(and_Mb)": {"r²SCAN, whole hole": "533.8 (0.88), 537.5 (0.76)", "r²SCAN, half a hole": "534.9 (0.86), 538.0 (0.91)", "LAK, whole hole": "533.8 (0.86), 537.5 (0.73)"}, "edge_eV": {"r²SCAN, whole hole": 531.75, "r²SCAN, half a hole": 531.65, "LAK, whole hole": 531.73}, "mean_energy_eV": {"r²SCAN, whole hole": 538.54, "r²SCAN, half a hole": 538.78, "LAK, whole hole": 538.52}}, "run_times": ["r²SCAN ground state, with core levels and field gradients, in VASP (171 atoms): 487 s on 16 vCPUs (AMD EPYC).", "r²SCAN single point with a core hole, and its absorption at that density, in VASP, 8 runs (171 atoms): 1,455 to 3,057 s each on 16 vCPUs (AMD EPYC, Intel Xeon).", "r²SCAN single point with half a core hole, and its absorption at that density, in VASP, 8 runs (171 atoms): 1,671 to 3,011 s each on 16 vCPUs (AMD EPYC, Intel Xeon).", "LAK single point with a core hole, and its absorption at that density, in VASP, 8 runs (171 atoms): 1,905 to 3,444 s each on 16 vCPUs (AMD EPYC, Intel Xeon).", "LAK ground state, with core levels and field gradients, in VASP (171 atoms): 765 s on 16 vCPUs (AMD EPYC)."]}